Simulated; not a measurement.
{"material": "amorphous Al₀.₅Zr₀.₅O₁.₅N₀.₁₇ on 4H-SiC", "family": "amorphous insulators on GaN and silicon carbide", "design": {"channel": "4H-SiC", "host": "Zr", "guest": "Al", "share": 0.5, "nitrogen": 0.1}, "what": "one periodic stack of amorphous Al₀.₅Zr₀.₅O₁.₅N₀.₁₇ and 4H-SiC(0001), with two interfaces", "formula": "Al20Zr20C120H24N8O70Si120", "method": "Quenched from the melt with the learned potential PET-MAD, and partly relaxed in r²SCAN with the channel's inner planes held. The barriers use this stack's line-up, HSE06 edges for the channel, and dielectric-dependent PBE0 edges for the vibrating glass. The channel is two mirrored halves, whose backs are capped with hydrogen and face each other across a gap.", "check_against_measurements": {"summary": "Barriers for holes were compared with 18 photoemission values from three groups, mostly of simple oxides on GaN. A change of insulator within one group's values was 0.63 eV off, against 1.03 eV for predicting no change, but among the metal oxides alone it was hardly better than predicting no change. Barriers for electrons failed the same check (1.6 eV off, no better than no change), and oxynitrides, the interface's own dipole and the other properties are unchecked.", "properties": {"barrier for holes": {"bar": "missed, with an error in a change of 0.63 eV, where 0.5 was allowed and predicting no change gives 1.03", "least_change_taken_as_resolved": "0.65 eV"}}, "failed": {"barrier for electrons": "an error in a change of 1.63 eV, against a bar of 0.50 and 1.60 for predicting no change"}}, "known_limit": "Against 12 measured cases on GaN and SiC, ten of this method's conduction edges were within about 0.8 eV, as often high as low. MgO's was about 3 eV too low, and that of an oxide of Al and Ti 1.5 eV too high. So a change in the barrier for electrons between insulators was no better than predicting none.", "caveats": ["By our own rule, a cell is partly crystallised if its cations' strongest Bragg peak is over half a perfect crystal's. Glassy ones have 0.15 to 0.4 of it, and some lie between.", "The hybrid's gaps of these glasses can miss those of real films by about 2 eV either way. Silica's is 9.9 eV against a measured 8.9 (Afanas'ev and Stesmans, 2000), and MgO's barriers on GaN are 2.3 eV for holes and 0.1 for electrons, against a measured 1.2 and 2.8 (Supardan and colleagues, 2019)."], "against_photoemission": "This very pair wasn't compared. In the check's Al₂O₃ on 4H-SiC, the insulator's conduction edge over the channel's valence edge is 0.82 eV below one group's measured value, and the barrier for holes is 0.71 eV above one group's measured value. In the check's Al₂Hf₂O₇ on 4H-SiC, the insulator's conduction edge over the channel's valence edge is 0.24 eV below one group's measured value, and the barrier for holes is 1.01 eV above one group's measured value. Nitrogen moves the valence edge, and this design may miss by another amount.", "quench_ps": 13.8, "partly_crystallised": false, "strongest_bragg_peak_of_the_cations": 0.314, "barriers_ev": {"electrons": 0.342, "holes": 1.884}, "r2scan_gap_at_one_k_point_ev": 1.616, "largest_force_left_ev_angstrom": 0.103, "structure_from_learned_potential": {"lattice_angstrom": [[9.228, 5.328, 0.0], [-9.228, 5.328, 0.0], [0.0, 0.0, 44.545]], "sites_fractional": [["Si", 0.0018, 0.5025, 0.6152], ["Si", 0.1657, 0.8335, 0.6151], ["Si", 0.9992, 0.9995, 0.615], ["Si", 0.1613, 0.3287, 0.6163], ["Si", 0.3311, 0.6632, 0.6168], ["Si", 0.3367, 0.1766, 0.6169], ["Si", 0.5081, 0.5076, 0.6174], ["Si", 0.6717, 0.8369, 0.6145], ["Si", 0.5004, 0.0017, 0.608], ["Si", 0.6683, 0.3376, 0.6147], ["Si", 0.837, 0.6695, 0.6149], ["Si", 0.8337, 0.1686, 0.6156], ["C", 0.1698, 0.669, 0.601], ["C", 0.3339, 0.0047, 0.6024], ["C", 0.1671, 0.1662, 0.6013], ["C", 0.3336, 0.4983, 0.6028], ["C", 0.4995, 0.8328, 0.602], ["C", 0.5028, 0.3388, 0.6014], ["C", 0.6702, 0.6702, 0.6007], ["C", 0.8345, 0.0039, 0.6005], ["C", 0.6677, 0.1686, 0.6009], ["C", 0.835, 0.5022, 0.6008], ["C", 0.0015, 0.8351, 0.6005], ["C", 0.9988, 0.3343, 0.6011], ["Si", 0.1669, 0.6663, 0.5589], ["Si", 0.3328, 0.0011, 0.5585], ["Si", 0.1669, 0.167, 0.5591], ["Si", 0.3329, 0.499, 0.5598], ["Si", 0.4995, 0.8324, 0.5583], ["Si", 0.5002, 0.3352, 0.5591], ["Si", 0.6673, 0.6667, 0.5588], ["Si", 0.8342, 0.0009, 0.5586], ["Si", 0.6675, 0.1675, 0.5579], ["Si", 0.8336, 0.5008, 0.5587], ["Si", 0.9998, 0.8333, 0.5586], ["Si", 0.0001, 0.3335, 0.5589], ["C", 0.1667, 0.5, 0.5447], ["C", 0.3333, 0.8333, 0.5447], ["C", 0.1667, 1.0, 0.5447], ["C", 0.3333, 0.3333, 0.5447], ["C", 0.5, 0.6667, 0.5447], ["C", 0.5, 0.1667, 0.5447], ["C", 0.6667, 0.5, 0.5447], ["C", 0.8333, 0.8333, 0.5447], ["C", 0.6667, 1.0, 0.5447], ["C", 0.8333, 0.3333, 0.5447], ["C", 0.0, 0.6667, 0.5447], ["C", 0.0, 0.1667, 0.5447], ["Si", 0.1667, 0.5, 0.5022], ["Si", 0.3333, 0.8333, 0.5022], ["Si", 0.1667, 1.0, 0.5022], ["Si", 0.3333, 0.3333, 0.5022], ["Si", 0.5, 0.6667, 0.5022], ["Si", 0.5, 0.1667, 0.5022], ["Si", 0.6667, 0.5, 0.5022], ["Si", 0.8333, 0.8333, 0.5022], ["Si", 0.6667, 1.0, 0.5022], ["Si", 0.8333, 0.3333, 0.5022], ["Si", 0.0, 0.6667, 0.5022], ["Si", 0.0, 0.1667, 0.5022], ["C", 0.1667, 0.6667, 0.488], ["C", 0.3333, 0.0, 0.488], ["C", 0.1667, 0.1667, 0.488], ["C", 0.3333, 0.5, 0.488], ["C", 0.5, 0.8333, 0.488], ["C", 0.5, 0.3333, 0.488], ["C", 0.6667, 0.6667, 0.488], ["C", 0.8333, 0.0, 0.488], ["C", 0.6667, 0.1667, 0.488], ["C", 0.8333, 0.5, 0.488], ["C", 0.0, 0.8333, 0.488], ["C", 0.0, 0.3333, 0.488], ["Si", 0.1667, 0.6667, 0.4456], ["Si", 0.3333, 0.0, 0.4456], ["Si", 0.1667, 0.1667, 0.4456], ["Si", 0.3333, 0.5, 0.4456], ["Si", 0.5, 0.8333, 0.4456], ["Si", 0.5, 0.3333, 0.4456], ["Si", 0.6667, 0.6667, 0.4456], ["Si", 0.8333, 0.0, 0.4456], ["Si", 0.6667, 0.1667, 0.4456], ["Si", 0.8333, 0.5, 0.4456], ["Si", 0.0, 0.8333, 0.4456], ["Si", 0.0, 0.3333, 0.4456], ["C", 1.0, 0.5, 0.4316], ["C", 0.1667, 0.8333, 0.4316], ["C", 0.0, 0.0, 0.4316], ["C", 0.1667, 0.3333, 0.4316], ["C", 0.3333, 0.6667, 0.4316], ["C", 0.3333, 0.1667, 0.4316], ["C", 0.5, 0.5, 0.4316], ["C", 0.6667, 0.8333, 0.4316], ["C", 0.5, 1.0, 0.4316], ["C", 0.6667, 0.3333, 0.4316], ["C", 0.8333, 0.6667, 0.4316], ["C", 0.8333, 0.1667, 0.4316], ["Si", 1.0, 0.5, 0.3891], ["Si", 0.1667, 0.8333, 0.3891], ["Si", 0.0, 0.0, 0.3891], ["Si", 0.1667, 0.3333, 0.3891], ["Si", 0.3333, 0.6667, 0.3891], ["Si", 0.3333, 0.1667, 0.3891], ["Si", 0.5, 0.5, 0.3891], ["Si", 0.6667, 0.8333, 0.3891], ["Si", 0.5, 1.0, 0.3891], ["Si", 0.6667, 0.3333, 0.3891], ["Si", 0.8333, 0.6667, 0.3891], ["Si", 0.8333, 0.1667, 0.3891], ["C", 0.1667, 0.6667, 0.3749], ["C", 0.3333, 0.0, 0.3749], ["C", 0.1667, 0.1667, 0.3749], ["C", 0.3333, 0.5, 0.3749], ["C", 0.5, 0.8333, 0.3749], ["C", 0.5, 0.3333, 0.3749], ["C", 0.6667, 0.6667, 0.3749], ["C", 0.8333, 0.0, 0.3749], ["C", 0.6667, 0.1667, 0.3749], ["C", 0.8333, 0.5, 0.3749], ["C", 0.0, 0.8333, 0.3749], ["C", 0.0, 0.3333, 0.3749], ["H", 0.1667, 0.6667, 0.3509], ["H", 0.3333, 0.0, 0.3509], ["H", 0.1667, 0.1667, 0.3509], ["H", 0.3333, 0.5, 0.3509], ["H", 0.5, 0.8333, 0.3509], ["H", 0.5, 0.3333, 0.3509], ["H", 0.6667, 0.6667, 0.3509], ["H", 0.8333, 0.0, 0.3509], ["H", 0.6667, 0.1667, 0.3509], ["H", 0.8333, 0.5, 0.3509], ["H", 0.0, 0.8333, 0.3509], ["H", 0.0, 0.3333, 0.3509], ["Si", 0.9996, 0.5037, 0.9987], ["Si", 0.1648, 0.8322, 0.0016], ["Si", 0.002, 0.0085, 0.9977], ["Si", 0.1692, 0.3349, 0.0], ["Si", 0.3326, 0.6673, 0.0034], ["Si", 0.3316, 0.1661, 0.0004], ["Si", 0.5009, 0.5068, 0.9997], ["Si", 0.6651, 0.8388, 0.9994], ["Si", 0.4971, 0.0025, 0.9999], ["Si", 0.6653, 0.3347, 0.9984], ["Si", 0.8316, 0.6712, 0.9989], ["Si", 0.8292, 0.1702, 0.9961], ["C", 0.1651, 0.6671, 0.0155], ["C", 0.3313, 0.0007, 0.0148], ["C", 0.1669, 0.1687, 0.0144], ["C", 0.3334, 0.5009, 0.0151], ["C", 0.4998, 0.8366, 0.0144], ["C", 0.4987, 0.3368, 0.0128], ["C", 0.6664, 0.6719, 0.0139], ["C", 0.8333, 0.0043, 0.0121], ["C", 0.6653, 0.1685, 0.0138], ["C", 0.8323, 0.5033, 0.0128], ["C", 0.9992, 0.8379, 0.0128], ["C", 0.9993, 0.3347, 0.012], ["Si", 0.1659, 0.6664, 0.0572], ["Si", 0.3334, 0.0004, 0.0568], ["Si", 0.1664, 0.1667, 0.0565], ["Si", 0.3333, 0.4995, 0.0571], ["Si", 0.5007, 0.8346, 0.0568], ["Si", 0.4999, 0.334, 0.0559], ["Si", 0.6668, 0.6677, 0.0563], ["Si", 0.8335, 0.0011, 0.0554], ["Si", 0.6669, 0.1671, 0.0559], ["Si", 0.8331, 0.5003, 0.0557], ["Si", 0.9995, 0.8344, 0.0559], ["Si", 0.9992, 0.3331, 0.0554], ["C", 0.1667, 0.5, 0.0705], ["C", 0.3333, 0.8333, 0.0705], ["C", 0.1667, 1.0, 0.0705], ["C", 0.3333, 0.3333, 0.0705], ["C", 0.5, 0.6667, 0.0705], ["C", 0.5, 0.1667, 0.0705], ["C", 0.6667, 0.5, 0.0705], ["C", 0.8333, 0.8333, 0.0705], ["C", 0.6667, 1.0, 0.0705], ["C", 0.8333, 0.3333, 0.0705], ["C", 0.0, 0.6667, 0.0705], ["C", 0.0, 0.1667, 0.0705], ["Si", 0.1667, 0.5, 0.113], ["Si", 0.3333, 0.8333, 0.113], ["Si", 0.1667, 1.0, 0.113], ["Si", 0.3333, 0.3333, 0.113], ["Si", 0.5, 0.6667, 0.113], ["Si", 0.5, 0.1667, 0.113], ["Si", 0.6667, 0.5, 0.113], ["Si", 0.8333, 0.8333, 0.113], ["Si", 0.6667, 1.0, 0.113], ["Si", 0.8333, 0.3333, 0.113], ["Si", 0.0, 0.6667, 0.113], ["Si", 0.0, 0.1667, 0.113], ["C", 0.1667, 0.6667, 0.1272], ["C", 0.3333, 0.0, 0.1272], ["C", 0.1667, 0.1667, 0.1272], ["C", 0.3333, 0.5, 0.1272], ["C", 0.5, 0.8333, 0.1272], ["C", 0.5, 0.3333, 0.1272], ["C", 0.6667, 0.6667, 0.1272], ["C", 0.8333, 0.0, 0.1272], ["C", 0.6667, 0.1667, 0.1272], ["C", 0.8333, 0.5, 0.1272], ["C", 0.0, 0.8333, 0.1272], ["C", 0.0, 0.3333, 0.1272], ["Si", 0.1667, 0.6667, 0.1696], ["Si", 0.3333, 0.0, 0.1696], ["Si", 0.1667, 0.1667, 0.1696], ["Si", 0.3333, 0.5, 0.1696], ["Si", 0.5, 0.8333, 0.1696], ["Si", 0.5, 0.3333, 0.1696], ["Si", 0.6667, 0.6667, 0.1696], ["Si", 0.8333, 0.0, 0.1696], ["Si", 0.6667, 0.1667, 0.1696], ["Si", 0.8333, 0.5, 0.1696], ["Si", 0.0, 0.8333, 0.1696], ["Si", 0.0, 0.3333, 0.1696], ["C", 1.0, 0.5, 0.1836], ["C", 0.1667, 0.8333, 0.1836], ["C", 0.0, 0.0, 0.1836], ["C", 0.1667, 0.3333, 0.1836], ["C", 0.3333, 0.6667, 0.1836], ["C", 0.3333, 0.1667, 0.1836], ["C", 0.5, 0.5, 0.1836], ["C", 0.6667, 0.8333, 0.1836], ["C", 0.5, 1.0, 0.1836], ["C", 0.6667, 0.3333, 0.1836], ["C", 0.8333, 0.6667, 0.1836], ["C", 0.8333, 0.1667, 0.1836], ["Si", 1.0, 0.5, 0.2261], ["Si", 0.1667, 0.8333, 0.2261], ["Si", 0.0, 0.0, 0.2261], ["Si", 0.1667, 0.3333, 0.2261], ["Si", 0.3333, 0.6667, 0.2261], ["Si", 0.3333, 0.1667, 0.2261], ["Si", 0.5, 0.5, 0.2261], ["Si", 0.6667, 0.8333, 0.2261], ["Si", 0.5, 1.0, 0.2261], ["Si", 0.6667, 0.3333, 0.2261], ["Si", 0.8333, 0.6667, 0.2261], ["Si", 0.8333, 0.1667, 0.2261], ["C", 0.1667, 0.6667, 0.2403], ["C", 0.3333, 0.0, 0.2403], ["C", 0.1667, 0.1667, 0.2403], ["C", 0.3333, 0.5, 0.2403], ["C", 0.5, 0.8333, 0.2403], ["C", 0.5, 0.3333, 0.2403], ["C", 0.6667, 0.6667, 0.2403], ["C", 0.8333, 0.0, 0.2403], ["C", 0.6667, 0.1667, 0.2403], ["C", 0.8333, 0.5, 0.2403], ["C", 0.0, 0.8333, 0.2403], ["C", 0.0, 0.3333, 0.2403], ["H", 0.1667, 0.6667, 0.2643], ["H", 0.3333, 0.0, 0.2643], ["H", 0.1667, 0.1667, 0.2643], ["H", 0.3333, 0.5, 0.2643], ["H", 0.5, 0.8333, 0.2643], ["H", 0.5, 0.3333, 0.2643], ["H", 0.6667, 0.6667, 0.2643], ["H", 0.8333, 0.0, 0.2643], ["H", 0.6667, 0.1667, 0.2643], ["H", 0.8333, 0.5, 0.2643], ["H", 0.0, 0.8333, 0.2643], ["H", 0.0, 0.3333, 0.2643], ["Al", 0.3093, 0.9752, 0.9433], ["Zr", 0.9467, 0.9182, 0.7384], ["O", 0.6515, 0.841, 0.9614], ["Zr", 0.7271, 0.2593, 0.6874], ["O", 0.331, 0.4037, 0.6974], ["O", 0.0667, 0.1481, 0.9069], ["O", 0.5168, 0.7247, 0.7016], ["O", 0.2025, 0.5282, 0.9197], ["Zr", 0.5008, 0.2116, 0.7457], ["Zr", 0.8747, 0.5925, 0.8499], ["O", 0.9057, 0.2484, 0.7077], ["O", 0.2128, 0.8939, 0.7903], ["O", 0.6362, 0.5228, 0.9078], ["N", 0.5269, 0.5239, 0.6562], ["O", 0.5319, 0.1854, 0.9109], ["O", 0.6749, 0.8358, 0.6506], ["Al", 0.1844, 0.1698, 0.9403], ["O", 0.8266, 0.1705, 0.6525], ["O", 0.8538, 0.4896, 0.7002], ["O", 0.4586, 0.1496, 0.7933], ["Al", 0.2712, 0.4014, 0.8292], ["O", 0.8363, 0.7297, 0.8292], ["O", 0.9217, 0.2597, 0.8872], ["Zr", 0.69, 0.6935, 0.932], ["Zr", 0.5951, 0.8993, 0.8405], ["O", 0.476, 0.6897, 0.9177], ["O", 0.3072, 0.8071, 0.9214], ["O", 0.3868, 0.438, 0.86], ["O", 0.5811, 0.5888, 0.8042], ["N", 0.6308, 0.0045, 0.9084], ["Zr", 0.223, 0.0774, 0.8073], ["O", 0.0924, 0.132, 0.7189], ["Zr", 0.5994, 0.2672, 0.8279], ["O", 0.3462, 0.197, 0.6528], ["Zr", 0.4278, 0.8685, 0.7061], ["Al", 0.2726, 0.5588, 0.7687], ["O", 0.3331, 0.3138, 0.8054], ["N", 0.889, 0.2079, 0.7892], ["O", 0.5598, 0.0536, 0.6862], ["O", 0.5444, 0.3076, 0.7039], ["O", 0.1535, 0.401, 0.7483], ["Al", 0.0615, 0.6972, 0.7813], ["O", 0.4979, 0.8498, 0.7475], ["O", 0.2112, 0.0183, 0.9158], ["O", 0.9091, 0.7243, 0.7696], ["O", 0.9541, 0.5215, 0.7616], ["Zr", 0.041, 0.6742, 0.6808], ["O", 0.9897, 0.7268, 0.8829], ["Al", 0.4478, 0.3454, 0.6766], ["O", 0.3139, 0.1401, 0.9632], ["Zr", 0.0433, 0.9339, 0.8875], ["O", 0.1288, 0.016, 0.8465], ["O", 0.1319, 0.3022, 0.6523], ["O", 0.8489, 0.6798, 0.6519], ["O", 0.4549, 0.8561, 0.8057], ["Zr", 0.8853, 0.2321, 0.8373], ["O", 0.3294, 0.6582, 0.9661], ["O", 0.2736, 0.541, 0.8083], ["Al", 0.5676, 0.5679, 0.8442], ["Zr", 0.4865, 0.3382, 0.8909], ["Zr", 0.2615, 0.7138, 0.8306], ["O", 0.8181, 0.6828, 0.9625], ["O", 0.715, 0.2739, 0.7385], ["Zr", 0.7897, 0.5386, 0.7378], ["O", 0.3388, 0.6593, 0.6534], ["O", 0.6853, 0.652, 0.7253], ["O", 0.3582, 0.2874, 0.7509], ["N", 0.8116, 0.169, 0.9577], ["N", 0.6418, 0.4492, 0.8522], ["O", 0.9823, 0.9955, 0.6513], ["O", 0.0532, 0.6546, 0.8208], ["O", 0.0453, 0.0395, 0.7819], ["O", 0.2228, 0.5755, 0.8652], ["O", 0.8403, 0.8748, 0.9077], ["Al", 0.3426, 0.5076, 0.9424], ["O", 0.1005, 0.2946, 0.8441], ["Al", 0.3762, 0.8861, 0.7718], ["O", 0.2002, 0.3381, 0.9632], ["O", 0.8181, 0.0088, 0.831], ["Al", 0.6385, 0.1687, 0.9428], ["Al", 0.3433, 0.7068, 0.8928], ["O", 0.019, 0.5279, 0.9627], ["Zr", 0.9239, 0.3226, 0.7517], ["N", 0.4841, 0.9981, 0.961], ["Al", 0.2327, 0.3081, 0.7295], ["Al", 0.5181, 0.0554, 0.8819], ["Zr", 0.1406, 0.3578, 0.8898], ["Al", 0.5136, 0.8621, 0.9385], ["O", 0.3823, 0.9946, 0.7394], ["N", 0.7592, 0.862, 0.769], ["O", 0.6707, 0.3292, 0.6506], ["Zr", 0.7412, 0.7447, 0.6809], ["O", 0.8308, 0.9386, 0.7045], ["O", 0.4426, 0.1646, 0.8585], ["O", 0.2176, 0.7252, 0.704], ["O", 0.3201, 0.3486, 0.9161], ["O", 0.6566, 0.3219, 0.9623], ["Zr", 0.8422, 0.0772, 0.921], ["Al", 0.8731, 0.0296, 0.7921], ["Al", 0.7653, 0.7229, 0.7937], ["O", 0.2282, 0.6962, 0.7705], ["O", 0.8314, 0.3868, 0.8305], ["Al", 0.586, 0.7427, 0.7426], ["O", 0.0075, 0.5148, 0.6512], ["N", 0.4032, 0.862, 0.8641], ["Zr", 0.9821, 0.1447, 0.6798], ["O", 0.1621, 0.8325, 0.6511], ["O", 0.1733, 0.821, 0.9644], ["O", 0.0181, 0.0395, 0.9612], ["O", 0.6555, 0.1234, 0.8492], ["O", 0.5811, 0.7269, 0.8566], ["Al", 0.1785, 0.6592, 0.9462], ["O", 0.9544, 0.7711, 0.7101], ["Al", 0.4064, 0.5741, 0.6772], ["O", 0.5005, 0.5308, 0.9628], ["O", 0.4375, 0.5734, 0.7574], ["O", 0.624, 0.4241, 0.7689], ["Al", 0.4683, 0.4418, 0.7778]]}, "structure_after_r2scan": {"lattice_angstrom": [[9.228, 5.328, 0.0], [-9.228, 5.328, 0.0], [0.0, 0.0, 44.545]], "sites_fractional": [["Si", 0.0013, 0.4992, 0.6153], ["Si", 0.1655, 0.8302, 0.6156], ["Si", 0.9994, 0.9967, 0.6147], ["Si", 0.1607, 0.3257, 0.6166], ["Si", 0.3307, 0.6597, 0.6169], ["Si", 0.3359, 0.1722, 0.6168], ["Si", 0.5061, 0.5028, 0.6173], ["Si", 0.6702, 0.8345, 0.6146], ["Si", 0.4999, 0.9992, 0.6085], ["Si", 0.6673, 0.3337, 0.615], ["Si", 0.8364, 0.6667, 0.6153], ["Si", 0.8336, 0.1655, 0.6156], ["C", 0.1693, 0.666, 0.6013], ["C", 0.3331, 0.0013, 0.6024], ["C", 0.1671, 0.1641, 0.6014], ["C", 0.3328, 0.4953, 0.6028], ["C", 0.4985, 0.8303, 0.602], ["C", 0.5022, 0.3353, 0.6014], ["C", 0.6693, 0.6676, 0.6011], ["C", 0.8339, 0.0008, 0.6007], ["C", 0.6674, 0.1658, 0.601], ["C", 0.8342, 0.4995, 0.6012], ["C", 0.0014, 0.832, 0.6008], ["C", 0.9988, 0.3318, 0.6013], ["Si", 0.1668, 0.6659, 0.5591], ["Si", 0.3326, 0.0004, 0.5585], ["Si", 0.167, 0.1667, 0.5592], ["Si", 0.3325, 0.4982, 0.5597], ["Si", 0.4993, 0.8321, 0.5583], ["Si", 0.5002, 0.3346, 0.5592], ["Si", 0.6674, 0.6663, 0.5589], ["Si", 0.834, 0.0004, 0.5587], ["Si", 0.6674, 0.167, 0.558], ["Si", 0.8333, 0.5004, 0.5589], ["Si", 0.9998, 0.8326, 0.5587], ["Si", 0.0001, 0.3329, 0.559], ["C", 0.1667, 0.5, 0.5447], ["C", 0.3333, 0.8333, 0.5447], ["C", 0.1667, 1.0, 0.5447], ["C", 0.3333, 0.3333, 0.5447], ["C", 0.5, 0.6667, 0.5447], ["C", 0.5, 0.1667, 0.5447], ["C", 0.6667, 0.5, 0.5447], ["C", 0.8333, 0.8333, 0.5447], ["C", 0.6667, 1.0, 0.5447], ["C", 0.8333, 0.3333, 0.5447], ["C", 0.0, 0.6667, 0.5447], ["C", 0.0, 0.1667, 0.5447], ["Si", 0.1667, 0.5, 0.5022], ["Si", 0.3333, 0.8333, 0.5022], ["Si", 0.1667, 1.0, 0.5022], ["Si", 0.3333, 0.3333, 0.5022], ["Si", 0.5, 0.6667, 0.5022], ["Si", 0.5, 0.1667, 0.5022], ["Si", 0.6667, 0.5, 0.5022], ["Si", 0.8333, 0.8333, 0.5022], ["Si", 0.6667, 1.0, 0.5022], ["Si", 0.8333, 0.3333, 0.5022], ["Si", 0.0, 0.6667, 0.5022], ["Si", 0.0, 0.1667, 0.5022], ["C", 0.1667, 0.6667, 0.488], ["C", 0.3333, 0.0, 0.488], ["C", 0.1667, 0.1667, 0.488], ["C", 0.3333, 0.5, 0.488], ["C", 0.5, 0.8333, 0.488], ["C", 0.5, 0.3333, 0.488], ["C", 0.6667, 0.6667, 0.488], ["C", 0.8333, 0.0, 0.488], ["C", 0.6667, 0.1667, 0.488], ["C", 0.8333, 0.5, 0.488], ["C", 0.0, 0.8333, 0.488], ["C", 0.0, 0.3333, 0.488], ["Si", 0.1667, 0.6667, 0.4456], ["Si", 0.3333, 0.0, 0.4456], ["Si", 0.1667, 0.1667, 0.4456], ["Si", 0.3333, 0.5, 0.4456], ["Si", 0.5, 0.8333, 0.4456], ["Si", 0.5, 0.3333, 0.4456], ["Si", 0.6667, 0.6667, 0.4456], ["Si", 0.8333, 0.0, 0.4456], ["Si", 0.6667, 0.1667, 0.4456], ["Si", 0.8333, 0.5, 0.4456], ["Si", 0.0, 0.8333, 0.4456], ["Si", 0.0, 0.3333, 0.4456], ["C", 1.0, 0.5, 0.4316], ["C", 0.1667, 0.8333, 0.4316], ["C", 0.0, 0.0, 0.4316], ["C", 0.1667, 0.3333, 0.4316], ["C", 0.3333, 0.6667, 0.4316], ["C", 0.3333, 0.1667, 0.4316], ["C", 0.5, 0.5, 0.4316], ["C", 0.6667, 0.8333, 0.4316], ["C", 0.5, 1.0, 0.4316], ["C", 0.6667, 0.3333, 0.4316], ["C", 0.8333, 0.6667, 0.4316], ["C", 0.8333, 0.1667, 0.4316], ["Si", 1.0, 0.5, 0.3891], ["Si", 0.1667, 0.8333, 0.3891], ["Si", 0.0, 0.0, 0.3891], ["Si", 0.1667, 0.3333, 0.3891], ["Si", 0.3333, 0.6667, 0.3891], ["Si", 0.3333, 0.1667, 0.3891], ["Si", 0.5, 0.5, 0.3891], ["Si", 0.6667, 0.8333, 0.3891], ["Si", 0.5, 1.0, 0.3891], ["Si", 0.6667, 0.3333, 0.3891], ["Si", 0.8333, 0.6667, 0.3891], ["Si", 0.8333, 0.1667, 0.3891], ["C", 0.1667, 0.6667, 0.3749], ["C", 0.3333, 0.0, 0.3749], ["C", 0.1667, 0.1667, 0.3749], ["C", 0.3333, 0.5, 0.3749], ["C", 0.5, 0.8333, 0.3749], ["C", 0.5, 0.3333, 0.3749], ["C", 0.6667, 0.6667, 0.3749], ["C", 0.8333, 0.0, 0.3749], ["C", 0.6667, 0.1667, 0.3749], ["C", 0.8333, 0.5, 0.3749], ["C", 0.0, 0.8333, 0.3749], ["C", 0.0, 0.3333, 0.3749], ["H", 0.1667, 0.6667, 0.3509], ["H", 0.3333, 0.0, 0.3509], ["H", 0.1667, 0.1667, 0.3509], ["H", 0.3333, 0.5, 0.3509], ["H", 0.5, 0.8333, 0.3509], ["H", 0.5, 0.3333, 0.3509], ["H", 0.6667, 0.6667, 0.3509], ["H", 0.8333, 0.0, 0.3509], ["H", 0.6667, 0.1667, 0.3509], ["H", 0.8333, 0.5, 0.3509], ["H", 0.0, 0.8333, 0.3509], ["H", 0.0, 0.3333, 0.3509], ["Si", 0.0002, 0.503, 0.9989], ["Si", 0.1661, 0.8323, 0.0012], ["Si", 0.0003, 0.0057, 0.9983], ["Si", 0.1681, 0.333, 0.0003], ["Si", 0.333, 0.6659, 0.0036], ["Si", 0.3304, 0.164, 0.0006], ["Si", 0.4996, 0.5034, 0.0002], ["Si", 0.6653, 0.8357, 0.9998], ["Si", 0.4965, 0.9991, 0.0008], ["Si", 0.6646, 0.3305, 0.9982], ["Si", 0.8308, 0.6676, 0.9992], ["Si", 0.8294, 0.1678, 0.9973], ["C", 0.1659, 0.6668, 0.0153], ["C", 0.3311, 0.9997, 0.015], ["C", 0.166, 0.1669, 0.0145], ["C", 0.3326, 0.4991, 0.0151], ["C", 0.5001, 0.8338, 0.0148], ["C", 0.4986, 0.3342, 0.0126], ["C", 0.6659, 0.669, 0.014], ["C", 0.8325, 0.0015, 0.0127], ["C", 0.665, 0.1663, 0.0143], ["C", 0.8315, 0.5002, 0.0126], ["C", 0.9991, 0.8355, 0.0125], ["C", 0.9995, 0.3339, 0.0123], ["Si", 0.1661, 0.6665, 0.0571], ["Si", 0.333, 0.0, 0.0569], ["Si", 0.1663, 0.1664, 0.0565], ["Si", 0.333, 0.4992, 0.0571], ["Si", 0.5007, 0.8339, 0.0569], ["Si", 0.4999, 0.3334, 0.0559], ["Si", 0.6666, 0.6672, 0.0564], ["Si", 0.8331, 0.0004, 0.0557], ["Si", 0.6667, 0.1667, 0.0561], ["Si", 0.8328, 0.4996, 0.0556], ["Si", 0.9997, 0.834, 0.0558], ["Si", 0.9994, 0.3331, 0.0556], ["C", 0.1667, 0.5, 0.0705], ["C", 0.3333, 0.8333, 0.0705], ["C", 0.1667, 1.0, 0.0705], ["C", 0.3333, 0.3333, 0.0705], ["C", 0.5, 0.6667, 0.0705], ["C", 0.5, 0.1667, 0.0705], ["C", 0.6667, 0.5, 0.0705], ["C", 0.8333, 0.8333, 0.0705], ["C", 0.6667, 1.0, 0.0705], ["C", 0.8333, 0.3333, 0.0705], ["C", 0.0, 0.6667, 0.0705], ["C", 0.0, 0.1667, 0.0705], ["Si", 0.1667, 0.5, 0.113], ["Si", 0.3333, 0.8333, 0.113], ["Si", 0.1667, 1.0, 0.113], ["Si", 0.3333, 0.3333, 0.113], ["Si", 0.5, 0.6667, 0.113], ["Si", 0.5, 0.1667, 0.113], ["Si", 0.6667, 0.5, 0.113], ["Si", 0.8333, 0.8333, 0.113], ["Si", 0.6667, 1.0, 0.113], ["Si", 0.8333, 0.3333, 0.113], ["Si", 0.0, 0.6667, 0.113], ["Si", 0.0, 0.1667, 0.113], ["C", 0.1667, 0.6667, 0.1272], ["C", 0.3333, 0.0, 0.1272], ["C", 0.1667, 0.1667, 0.1272], ["C", 0.3333, 0.5, 0.1272], ["C", 0.5, 0.8333, 0.1272], ["C", 0.5, 0.3333, 0.1272], ["C", 0.6667, 0.6667, 0.1272], ["C", 0.8333, 0.0, 0.1272], ["C", 0.6667, 0.1667, 0.1272], ["C", 0.8333, 0.5, 0.1272], ["C", 0.0, 0.8333, 0.1272], ["C", 0.0, 0.3333, 0.1272], ["Si", 0.1667, 0.6667, 0.1696], ["Si", 0.3333, 0.0, 0.1696], ["Si", 0.1667, 0.1667, 0.1696], ["Si", 0.3333, 0.5, 0.1696], ["Si", 0.5, 0.8333, 0.1696], ["Si", 0.5, 0.3333, 0.1696], ["Si", 0.6667, 0.6667, 0.1696], ["Si", 0.8333, 0.0, 0.1696], ["Si", 0.6667, 0.1667, 0.1696], ["Si", 0.8333, 0.5, 0.1696], ["Si", 0.0, 0.8333, 0.1696], ["Si", 0.0, 0.3333, 0.1696], ["C", 1.0, 0.5, 0.1836], ["C", 0.1667, 0.8333, 0.1836], ["C", 0.0, 0.0, 0.1836], ["C", 0.1667, 0.3333, 0.1836], ["C", 0.3333, 0.6667, 0.1836], ["C", 0.3333, 0.1667, 0.1836], ["C", 0.5, 0.5, 0.1836], ["C", 0.6667, 0.8333, 0.1836], ["C", 0.5, 1.0, 0.1836], ["C", 0.6667, 0.3333, 0.1836], ["C", 0.8333, 0.6667, 0.1836], ["C", 0.8333, 0.1667, 0.1836], ["Si", 1.0, 0.5, 0.2261], ["Si", 0.1667, 0.8333, 0.2261], ["Si", 0.0, 0.0, 0.2261], ["Si", 0.1667, 0.3333, 0.2261], ["Si", 0.3333, 0.6667, 0.2261], ["Si", 0.3333, 0.1667, 0.2261], ["Si", 0.5, 0.5, 0.2261], ["Si", 0.6667, 0.8333, 0.2261], ["Si", 0.5, 1.0, 0.2261], ["Si", 0.6667, 0.3333, 0.2261], ["Si", 0.8333, 0.6667, 0.2261], ["Si", 0.8333, 0.1667, 0.2261], ["C", 0.1667, 0.6667, 0.2403], ["C", 0.3333, 0.0, 0.2403], ["C", 0.1667, 0.1667, 0.2403], ["C", 0.3333, 0.5, 0.2403], ["C", 0.5, 0.8333, 0.2403], ["C", 0.5, 0.3333, 0.2403], ["C", 0.6667, 0.6667, 0.2403], ["C", 0.8333, 0.0, 0.2403], ["C", 0.6667, 0.1667, 0.2403], ["C", 0.8333, 0.5, 0.2403], ["C", 0.0, 0.8333, 0.2403], ["C", 0.0, 0.3333, 0.2403], ["H", 0.1667, 0.6667, 0.2643], ["H", 0.3333, 0.0, 0.2643], ["H", 0.1667, 0.1667, 0.2643], ["H", 0.3333, 0.5, 0.2643], ["H", 0.5, 0.8333, 0.2643], ["H", 0.5, 0.3333, 0.2643], ["H", 0.6667, 0.6667, 0.2643], ["H", 0.8333, 0.0, 0.2643], ["H", 0.6667, 0.1667, 0.2643], ["H", 0.8333, 0.5, 0.2643], ["H", 0.0, 0.8333, 0.2643], ["H", 0.0, 0.3333, 0.2643], ["Al", 0.3215, 0.9848, 0.942], ["Zr", 0.939, 0.8951, 0.7384], ["O", 0.6535, 0.8361, 0.9615], ["Zr", 0.7297, 0.2492, 0.6868], ["O", 0.3311, 0.3876, 0.6982], ["O", 0.0566, 0.1385, 0.9078], ["O", 0.5121, 0.7028, 0.702], ["O", 0.2013, 0.5257, 0.92], ["Zr", 0.5017, 0.1938, 0.7452], ["Zr", 0.877, 0.573, 0.8513], ["O", 0.9045, 0.233, 0.7078], ["O", 0.2134, 0.8739, 0.7904], ["O", 0.6276, 0.5019, 0.9098], ["N", 0.5221, 0.514, 0.6564], ["O", 0.4975, 0.148, 0.9143], ["O", 0.6685, 0.8324, 0.6509], ["Al", 0.1782, 0.1614, 0.9405], ["O", 0.8275, 0.1647, 0.6526], ["O", 0.8559, 0.4765, 0.7003], ["O", 0.4604, 0.1363, 0.7936], ["Al", 0.2727, 0.3829, 0.8306], ["O", 0.8329, 0.7068, 0.831], ["O", 0.9159, 0.2538, 0.8873], ["Zr", 0.6841, 0.6781, 0.9324], ["Zr", 0.5955, 0.8825, 0.8404], ["O", 0.474, 0.6776, 0.9181], ["O", 0.3129, 0.8043, 0.9211], ["O", 0.3951, 0.423, 0.86], ["O", 0.5841, 0.5601, 0.8051], ["N", 0.6299, 0.9987, 0.9105], ["Zr", 0.2217, 0.0584, 0.8068], ["O", 0.0883, 0.1156, 0.7188], ["Zr", 0.5993, 0.2486, 0.8291], ["O", 0.3457, 0.1875, 0.6529], ["Zr", 0.4304, 0.8538, 0.706], ["Al", 0.2735, 0.5381, 0.7695], ["O", 0.33, 0.2934, 0.8061], ["N", 0.8883, 0.1886, 0.7894], ["O", 0.5622, 0.0439, 0.6876], ["O", 0.5464, 0.2978, 0.7042], ["O", 0.1538, 0.3813, 0.7492], ["Al", 0.0608, 0.678, 0.7818], ["O", 0.497, 0.8288, 0.7476], ["O", 0.2004, 0.0089, 0.9162], ["O", 0.9054, 0.7015, 0.7717], ["O", 0.9555, 0.5038, 0.7618], ["Zr", 0.0449, 0.6657, 0.6814], ["O", 0.9918, 0.7142, 0.8837], ["Al", 0.4517, 0.3347, 0.6763], ["O", 0.311, 0.1379, 0.9634], ["Zr", 0.0365, 0.9188, 0.8874], ["O", 0.1296, 0.0016, 0.8462], ["O", 0.1346, 0.3001, 0.6529], ["O", 0.8439, 0.6742, 0.6527], ["O", 0.4552, 0.8387, 0.8058], ["Zr", 0.8848, 0.2144, 0.8379], ["O", 0.3326, 0.6594, 0.966], ["O", 0.2752, 0.5215, 0.8091], ["Al", 0.576, 0.5511, 0.8451], ["Zr", 0.4789, 0.3205, 0.892], ["Zr", 0.2628, 0.6956, 0.8302], ["O", 0.8153, 0.6746, 0.9627], ["O", 0.7168, 0.2601, 0.7386], ["Zr", 0.7928, 0.5232, 0.7382], ["O", 0.3388, 0.6516, 0.6536], ["O", 0.6979, 0.6498, 0.7258], ["O", 0.3534, 0.263, 0.7516], ["N", 0.8108, 0.1616, 0.959], ["N", 0.6454, 0.4289, 0.8551], ["O", 0.9846, 0.9907, 0.651], ["O", 0.0537, 0.6358, 0.8214], ["O", 0.0426, 0.0178, 0.7818], ["O", 0.2225, 0.5595, 0.8654], ["O", 0.8366, 0.8586, 0.9081], ["Al", 0.3395, 0.5005, 0.9424], ["O", 0.1013, 0.2805, 0.8459], ["Al", 0.3746, 0.8649, 0.7717], ["O", 0.1971, 0.3348, 0.9633], ["O", 0.8216, 0.9941, 0.8318], ["Al", 0.6363, 0.1539, 0.9437], ["Al", 0.3388, 0.6915, 0.8936], ["O", 0.0219, 0.5287, 0.963], ["Zr", 0.9233, 0.3036, 0.7519], ["N", 0.4835, 0.9892, 0.9624], ["Al", 0.2314, 0.2878, 0.73], ["Al", 0.5104, 0.0343, 0.8831], ["Zr", 0.1285, 0.3477, 0.8909], ["Al", 0.5065, 0.8499, 0.9398], ["O", 0.3844, 0.9755, 0.7398], ["N", 0.7553, 0.8411, 0.7707], ["O", 0.6654, 0.3214, 0.6511], ["Zr", 0.7239, 0.7289, 0.6798], ["O", 0.8299, 0.921, 0.7038], ["O", 0.4448, 0.1462, 0.8601], ["O", 0.2211, 0.7083, 0.7041], ["O", 0.3127, 0.3385, 0.9161], ["O", 0.6558, 0.3107, 0.9622], ["Zr", 0.8373, 0.0592, 0.9242], ["Al", 0.8732, 0.0106, 0.7927], ["Al", 0.7648, 0.7023, 0.795], ["O", 0.2283, 0.6747, 0.7715], ["O", 0.8304, 0.3683, 0.8304], ["Al", 0.5861, 0.723, 0.7437], ["O", 0.0051, 0.5063, 0.6515], ["N", 0.4055, 0.8426, 0.8645], ["Zr", 0.9849, 0.1353, 0.6797], ["O", 0.1617, 0.8251, 0.6518], ["O", 0.1805, 0.8251, 0.964], ["O", 0.0118, 0.0352, 0.9617], ["O", 0.6558, 0.1048, 0.8499], ["O", 0.5893, 0.7127, 0.8556], ["Al", 0.1804, 0.6623, 0.9466], ["O", 0.9736, 0.7569, 0.7143], ["Al", 0.3943, 0.5546, 0.6772], ["O", 0.4968, 0.5248, 0.9632], ["O", 0.4392, 0.5532, 0.7586], ["O", 0.622, 0.4066, 0.7671], ["Al", 0.4666, 0.4184, 0.7784]]}, "definitions": "The barrier for holes is the channel's valence edge less the insulator's, and that for electrons is the insulator's conduction edge less the channel's. By our own rule, the glass's valence edge passes over one filled level for every 20 anions, which in oxides usually puts it 0.2 to 0.7 eV under the highest, and with nitrogen can put it further. Its conduction edge passes over up to as many empty levels that are spread over fewer than ten atoms.", "run_times": ["r²SCAN and HSE06 on the channel's crystal (8 atoms): 8 s on 16 vCPUs (Intel Xeon).", "melt, quench and vibrations of the glass with PET-MAD, 6 runs (112 atoms): 887 to 1,583 s each on 4 vCPUs (AMD EPYC, Intel Xeon).", "r²SCAN relaxation of the glass in the DFT code, 6 runs (112 atoms): 114 to 957 s each on 16 vCPUs (AMD EPYC).", "levels of the glass in the DFT code, once with HSE06 and twice with dielectric-dependent PBE0, 6 runs (112 atoms): 192 to 459 s each on 16 vCPUs (AMD EPYC, Intel Xeon).", "melt and quench of the insulator on the channel with PET-MAD, 10 runs (286 atoms): 1,195 to 3,772 s each on 16 vCPUs (AMD EPYC).", "r²SCAN relaxation of the stack in the DFT code, 10 runs (382 atoms): 178 to 679 s each on 16 vCPUs (AMD EPYC, Intel Xeon)."]}